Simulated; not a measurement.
{"step": "MoO2Br2* + H* → MoO2Br* + HBr*", "face": "β-Mo₂N(001)", "about": "Part of a network of reactions for the thermal atomic layer deposition of Mo2N on itself. The slab was cut from the crystal at rev-vdW-DF2's lattice (a = 4.244, c = 7.987 Å), and is 10.3 Å thick, with its lowest 67% of atoms held and Mo and N outermost. In rev-vdW-DF2 it had the lowest surface energy of 12 endings with the film's own formula, of 8 low-index faces that aren't polar, each in its smallest cell. In rev-vdW-DF2's tests of this slab with Cl, CO and an adatom, a finer k-mesh than the energies' moved an energy of adsorption by up to 0.03 eV (1.3%), a wider cell (where the site was the same) by 0.01 eV (0.4%), and more held layers by 0.01 eV (0.6%), where the percentages are of those energies' mean size. In rev-vdW-DF2 3.5% of the bulk crystal's phonon modes are imaginary, down to 125i cm⁻¹, so it may distort, though this slab didn't. By that functional's static energies this ending would take up more N wherever the film is stable, so a lone fragment here binds to a face that would probably be partly covered. Vibrations are taken on a rigid slab, so by the reduced mass the stretch of a bond to one of its N, other than H's, can be a quarter or more too low. The film is taken to be this form of the crystal, though it may grow in another, or be amorphous.", "method": "Plane-wave PAW DFT in our DFT code. rev-vdW-DF2 made the structures and vibrations, from starts that learned potentials proposed, and r²SCAN+rVV10, optB88-vdW and RPBE are single points on those structures. optB88-vdW is close kin to rev-vdW-DF2, so their agreement shows little, and RPBE has no dispersion, so it binds large fragments too weakly. A star marks what is adsorbed. Each fragment is alone in its cell on a clean face, where a film that grows is crowded and rough. Energies are electronic, with no zero-point energy unless they say so. The slab is Mo72N36, with its lowest 72 atoms held, in a cell of 1.08 nm² by 25 Å, with a dipole correction. Its k-mesh is 2×2 shifted for structures and 3×3 shifted for energies, which are extrapolated from a Gaussian smearing of 0.2 eV. Each energy had a search for lower electronic states. rev-vdW-DF2's also tested for a magnet, and the other methods have spin only where it found one. Reactants and products are each at their lowest found, and apart, from runs that aren't among those timed here. For a metal complex that any cycle doses, a whole silane, H2, O2, O3 and N2O, that is only among the forms in which it lands from the gas.", "search": "The learned potential PET-MAD began 36 scans and 80 guesses with the bonds half made, and refined the lowest.", "known_errors": ["Against 9 binding energies of H, O and small molecules on Ru, Rh and Ir, derived from measurements, the mean absolute error was 0.33 eV (29% of the mean size) in rev-vdW-DF2, 0.49 (43%) in r²SCAN+rVV10, 0.33 (29%) in optB88-vdW and 0.29 (25%) in RPBE. In rev-vdW-DF2, all of them were too strong. RPBE's error is mostly that of NH₃ and two alkanes, which it binds too weakly or not at all. In rev-vdW-DF2, 7 differences between them of over 0.2 eV (0.61 on average) were 25% off, and 100% had the right sign. So rev-vdW-DF2 missed our pass mark (0.2 eV and 25%, with differences under 50% off and 85% right in sign). Trends between faces are barely tested. No measured case had a halogen, a precursor or a large ligand, or was on Mo or a compound.", "In all 26 whole reactions that were checked against tabulated enthalpies (of metal halides, carbonyls and RuO₄), all four methods put the way from the gaseous precursor to the film too far uphill, by a mean 1.6 to 1.9 eV a molecule (47% to 57% of the mean size). Their spread doesn't show this error, and how it's shared among the steps is unknown.", "A random 162 steps were searched again on PET-MAD alone, about three times as hard and from another seed. In rev-vdW-DF2 its top was over 0.1 eV lower (about 14% of a typical barrier) in 24, and that much higher in 11. Only 10 of the lower ones were converged saddles that lead to the products, and those were at most 0.5 eV lower.", "As a test of the program alone, VASP made r²SCAN+rVV10 single points on the same structures for 1099 steps of smaller fragments without spin. Its barriers differed from our DFT code's by a mean 0.004 eV (0.6% of their mean size), and by at most 0.03."], "outcome": "Its barrier is unknown, which doesn't show that the step is slow. The search with the potential found no path from these reactants to these products.", "reaction_energy_eV": {"rev-vdW-DF2": 2.31, "r²SCAN+rVV10": 2.5, "optB88-vdW": 2.26, "RPBE": 2.07, "range": "0.43 eV, 19% of their mean size (0.24 eV without RPBE)", "signs": "agree"}, "run_times": ["a search for a fragment's poses with the learned potential PET-MAD (113 atoms): 2,644 s on 16 vCPUs (Intel Xeon).", "a search for a step's saddles with the learned potential PET-MAD (114 atoms): 2,985 s on 16 vCPUs (AMD EPYC)."]}